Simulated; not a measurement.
{"formula": "FeSn3", "space_group": "Cmce", "property": "Bader charges", "method": {"name": "r²SCAN, with Bader's analysis of the density", "program": "our DFT code", "known_error": "In our tests on over 100 crystals, our DFT code's and VASP's mean charges of an element differed by 0.01 e in the median, and by about 0.3 e at most, in perchlorates, where our DFT code's match a calculation with all the electrons."}, "notes": ["Sites are numbered by element in the order of the structure's list, and are given only where an element's atoms differ by 0.05 e or more.", "A Bader charge is not an oxidation state: in a salt it's usually smaller, and in an alloy it also counts how the atoms share the space.", "Our own script averages the atoms' charges, and gives any maximum of the density on a bond between two like atoms of a non-metal or metalloid to those atoms.", "Electrons between the atoms, as in an electride, count as an atom's unless the density has a maximum there.", "The values leave out spin–orbit coupling.", "The remaining notes are on the crystal's structure and ground state.", "r²SCAN puts the magnetic metals Cr, Fe and Co too low in energy beside many of their compounds, so one that has been made can seem unstable, most of all where that element is among its competing phases. r²SCAN puts grey tin, the reference for Sn, about 0.1 eV per atom too far below white tin, the metal (against the real difference in Mehl et al., arXiv:2010.07168). So a metal's formation energy can be about 0.1 eV too high for each Sn atom, as our fit to measured intermetallics also finds, with a wide scatter. That changes its energy above the hull only where elemental Sn is a competing phase.", "r²SCAN can give a metal moments that are too large, or that the real one lacks, and can choose the wrong order."], "caution": "The crystal's structure or ground state is in some doubt; see the notes after the results.", "structure": {"cell": {"a": 17.65, "b": 6.434, "c": 6.437}, "sites": [["Fe", "8d", 0.0721, 0, 0], ["Sn", "8f", 0, 0.1571, 0.343], ["Sn", "16g", 0.1646, 0.238, 0.7358]], "relaxed_in": "r²SCAN", "starting_structure": "a calculated one from the Open Quantum Materials Database"}, "values": {"mean_charges_e": {"Fe": -0.04, "Sn": 0.01}, "charges_of_unlike_sites_e": {"Sn1": 0.06, "Sn2": -0.01}, "mean_basin_volumes_Å3": {"Fe": 14.1, "Sn": 25.7}}, "ground_state": {"method": "r²SCAN", "program": "our DFT code", "energy_above_hull_meV_per_atom": 160, "magnetic_order": "ferromagnetic"}, "notes_on_the_results": {"notes": ["The remaining notes are on the crystal's structure and ground state.", "The crystal's relaxation moved far from the starting structure."]}, "run_times": {"this_property": ["Our DFT code, r²SCAN single point with Bader charges (16 atoms, 288 k-points, spin-polarised): 74 s on 16 vCPUs (AMD EPYC)."]}}